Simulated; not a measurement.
{"formula": "BaCu3Mn4O12", "space_group": "Im-3", "property": "magnetic moments under pressure", "method": {"name": "r²SCAN+U (U = 1.7 eV on Mn), from cells of slightly less and more volume with the shape and atoms relaxed, at 0 K", "program": "dft", "known_error": "In our tests of r²SCAN on three strongly magnetic metals, the net moment's fall with pressure was within 12% of the measured one in two of them, but three times too small in YFe₂, and in 29 crystals whose d ln m/d ln V was 1 or more, another meta-GGA found no magnetic order in half, and typically differed by a factor of two in the rest."}, "notes": ["The remaining notes are on the crystal's structure and ground state.", "r²SCAN binds monovalent Cu in oxides too weakly against divalent Cu and the metal, by about 0.1 eV for each Cu atom in our test against measurement. So it makes Cu₂O unstable against CuO and Cu, though the real one is stable.", "r²SCAN+U can choose the wrong magnetic order, or give one to a crystal that really has none."], "caution": "Some of these results are doubtful; see the notes after them.", "values": {"log_moment_slope_with_log_volume": 0.72, "hydrostatic_bulk_modulus_GPa": 190}, "structure": {"cell": {"a": 7.37}, "sites": [["Ba", "2a", 0, 0, 0], ["Cu", "6b", 0, 0.5, 0.5], ["Mn", "8c", 0.25, 0.25, 0.25], ["O", "24g", 0, 0.1814, 0.3153]], "relaxed_in": "r²SCAN+U (U = 1.7 eV on Mn)", "starting_structure": "a calculated one from the Alexandria database"}, "ground_state": {"method": "r²SCAN+U", "program": "dft", "energy_above_hull_meV_per_atom": 94, "magnetic_order": "antiferromagnetic"}, "notes_on_the_results": {"notes": ["With 2% less and more volume (steps of 0.02 in ln V), and the shape and atoms relaxed, in the same magnetic order, the pressure changes by +3.97 and −3.62 GPa, which is a bulk modulus of 190 GPa.", "The integral of the spin density's size, which is 0.81 μB per atom, changes by −1.40% when squeezed and by +1.48% when stretched, so d ln m/d ln V is 0.72.", "Its elastic constants didn't settle whether the structure is mechanically stable, and these results are for it with its symmetry kept.", "The remaining notes are on the crystal's structure and ground state.", "In its magnetic order, a distortion strains the crystal by up to 2.2% and shifts atoms by up to 0.04 Å, which is averaged out in the structure that is given.", "The crystal comes out as a metal with its U, which suits insulators: a U favours moments, and an order of charges or orbitals that would open a gap can be missed."]}, "run_times": {"this_property": ["r²SCAN+U relaxation in a fixed cell, 6 runs (40 atoms, 250 k-points, spin-polarised): from 2.6 min (2 steps) to 14 min (5 steps) on 16 vCPUs (Intel Xeon), summing to 35 min."]}}